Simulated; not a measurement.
{"material": "V₂B₃ on SiGe(110)", "family": "metallic compounds on silicon and germanium", "design": {"semiconductor": "SiGe", "face": "(110)", "contact": "V2B3"}, "name": "V₂B₃ on SiGe(110)", "semiconductor": "SiGe", "semiconductor_face": "(110)", "contact": "V2B3", "contact_structure": "relaxed from COD 1510956", "contact_space_group": "Cmcm", "spin": "none, so any magnetic order is left out", "terminating_element": null, "segregated_element": null, "method": "Periodic cells of alternating semiconductor and contact, each with two interfaces and its own orientation of the contact, which takes the strain. The learned potential PET-MAD chose each cell's endings and arrangement. Our DFT code then relaxed all but the semiconductor's middle in r²SCAN (PAW, 480 eV). A barrier joins r²SCAN's Fermi level to the bulk's HSE06 band edges through the electrostatic potential in that middle, with spin–orbit coupling in the valence edge. It and the interface energy are means of the cell's two interfaces. The interface energy is against the bulk semiconductor and the strained contact, whose strain energy is the learned potential's, at the chemical potentials given, which are in the middle of any range that is left free, and against the pure element for any added atoms. That with no reservoir has each cell at the potentials that favour it least, of those that the two crystals allow. A relaxation has settled once its forces are under 0.12 eV/Å and the next step promises under 0.03 eV, or once they are under 0.35 eV/Å and two steps have gained under 0.03 eV.", "check_against_measurements": {"summary": "This method failed its comparison with measurements on such contacts. Against published barriers of 12 compound contacts on Si and Ge, half of them sputtered nitrides and most with one reading, it was 0.30 eV off (root mean square). The difference between two contacts was 0.36 eV off, which is worse than the 0.26 eV of predicting none, and had the right sign in only 7 of 18 pairs that differ by 0.2 eV or more. Three of the nitrides, including the worst miss, had an amorphous layer at the interface, which the calculation lacks, but it fails without them too. SiGe and interface energies are unchecked. So these values are this method's, and aren't known to be a real contact's.", "properties": {}}, "notes": ["with one cell, the barrier is that of the arrangement found, and another search could give a different one", "every interface is clean and at 0 K; the search lets the outer 3 to 4 Å of each crystal mix, which for a reactive metal can take up most or all of the contact, as that may be only 11 Å thick", "the search is short and can miss the lowest arrangement, and the barriers have no image lowering or band bending", "the k-mesh is shifted to leave out the zone's centre, so states at a band's very edge aren't sampled; a negative barrier means that the Fermi level lies in the band, and its size is rough", "VASP supplied the band edges' small steps from the k-mesh to the true extrema, and the spin–orbit shift", "SiGe is an ordered crystal, which stands for the alloy with equal parts"], "electron_barrier_eV": 0.67, "hole_barrier_eV": 0.37, "hse06_band_gap_eV": 1.03, "interface_energy_J_per_m2": 1.52, "interface_energy_with_no_reservoir_J_per_m2": 2.41, "values_are": "means over the cells", "cells_without_a_result": 0, "barrier_standard_error_eV": 0.14, "barrier_standard_error_is": "from the 0.14 eV by which such a contact's cells usually scatter", "chemical_potentials_against_the_elements_eV": {"Si": 0.01, "Ge": 0.01, "V": -1.06, "B": -0.7}, "cells": [{"contact_face": "(010)", "contact_strains_percent": [5.9, 1.6], "area_angstrom2": 87.0, "formula": "B108Ge56Si58V81", "electron_barrier_eV": 0.67, "hole_barrier_eV": 0.37, "interface_energy_J_per_m2": 1.52, "k_mesh": [4, 4, 1], "largest_force_eV_per_angstrom": 0.089, "relaxation_settled": true, "thickest_mixed_layer_angstrom": 0.0, "contact_atoms": 189, "contact_atoms_over_3.6_angstrom_from_the_semiconductors": 135, "structure_from_the_learned_potential": {"lattice_angstrom": [[7.841, 5.545, 0.0], [-7.841, 5.545, 0.0], [-1.969, -2.788, 46.908]], "species": ["V", "V", "V", "V", "V", "V", "V", "V", "V", "B", "B", "B", "B", "B", "B", "B", "B", "B", "B", "B", "B", "B", "B", "B", "B", "B", "B", "V", "V", "V", "V", "V", "V", "V", "V", "V", "Si", "Si", "Si", "Si", "Si", "Ge", "Ge", "Ge", "Ge", "Si", "Ge", "Ge", "Ge", "Si", "Ge", "Si", "Si", "Si", "Ge", "Si", "Ge", "Si", "Si", "Ge", "Ge", "Si", "Si", "Si", "Si", "Ge", "Ge", "Ge", "Ge", "Si", "Si", "Si", "Si", "Ge", "Ge", "Ge", "Ge", "Si", "Si", "Si", "Si", "Ge", "Ge", "Ge", "Ge", "Si", "Si", "Si", "Si", "Ge", "Ge", "Ge", "Ge", "Si", "Si", "Si", "Si", "Ge", "Ge", "Ge", "Ge", "Si", "Si", "Si", "Si", "Ge", "Ge", "Ge", "Ge", "Si", "Si", "Si", "Si", "Ge", "Ge", "Ge", "Ge", "Ge", "Ge", "Ge", "Si", "Si", "Si", "Ge", "Si", "Si", "Ge", "Ge", "Si", "Ge", "Si", "Si", "Ge", "Si", "Ge", "Si", "Si", "Ge", "Ge", "Ge", "Si", "Ge", "Ge", "Ge", "Ge", "Si", "Si", "Si", "Si", "Si", "V", "V", "V", "V", "V", "V", "V", "V", "V", "B", "B", "B", "B", "B", "B", "B", "B", "B", "B", "B", "B", "B", "B", "B", "B", "B", "B", "V", "V", "V", "V", "V", "V", "V", "V", "V", "B", "B", "B", "B", "B", "B", "B", "B", "B", "B", "B", "B", "B", "B", "B", "B", "B", "B", "V", "V", "V", "V", "V", "V", "V", "V", "V", "V", "V", "V", "V", "V", "V", "V", "V", "V", "B", "B", "B", "B", "B", "B", "B", "B", "B", "B", "B", "B", "B", "B", "B", "B", "B", "B", "V", "V", "V", "V", "V", "V", "V", "V", "V", "B", "B", "B", "B", "B", "B", "B", "B", "B", "B", "B", "B", "B", "B", "B", "B", "B", "B", "V", "V", "V", "V", "V", "V", "V", "V", "V", "B", "B", "B", "B", "B", "B", "B", "B", "B", "B", "B", "B", "B", "B", "B", "B", "B", "B", "V", "V", "V", "V", "V", "V", "V", "V", "V"], "cartesian_positions_angstrom": [[-2.055, 4.953, -15.845], [-6.415, 5.574, -15.843], [0.572, 6.801, -15.842], [-3.789, 7.422, -15.842], [3.171, 8.659, -15.84], [4.919, 6.186, -15.84], [-1.175, 9.261, -15.837], [-0.314, 2.493, -15.837], [2.311, 4.34, -15.833], [-2.502, 2.803, -15.2], [7.087, 5.871, -15.198], [1.862, 2.193, -15.2], [-1.607, 7.105, -15.199], [-4.236, 5.268, -15.198], [0.132, 4.636, -15.198], [2.755, 6.505, -15.194], [4.497, 4.028, -15.19], [0.998, 8.961, -15.184], [-1.635, 1.562, -14.274], [-5.112, 6.507, -14.277], [-0.732, 5.867, -14.274], [3.634, 5.274, -14.27], [0.124, 10.192, -14.263], [-3.372, 4.044, -14.263], [1.875, 7.735, -14.257], [-2.472, 8.332, -14.248], [0.995, 3.415, -14.214], [1.475, 5.585, -13.57], [0.524, 1.247, -13.572], [3.21, 3.103, -13.555], [-1.228, 3.715, -13.552], [-2.919, 6.183, -13.554], [5.811, 4.93, -13.529], [-0.305, 7.996, -13.522], [4.041, 7.452, -13.526], [-5.538, 4.37, -13.519], [-1.644, 1.62, -12.172], [-5.156, 6.612, -12.18], [-0.664, 5.756, -12.165], [1.864, 7.775, -12.128], [-2.433, 8.178, -12.071], [3.659, 5.143, -12.056], [0.134, 10.093, -11.999], [0.96, 3.414, -11.959], [-3.429, 4.159, -11.908], [-0.153, 5.846, -9.845], [5.968, 6.82, -9.789], [1.902, 7.087, -9.783], [-5.727, 6.63, -9.789], [3.85, 5.673, -9.745], [-2.134, 7.164, -9.741], [0.058, 10.94, -9.737], [-3.732, 5.345, -9.712], [1.964, 2.757, -7.996], [-0.002, 4.196, -8.011], [-1.878, 2.72, -7.872], [3.855, 4.21, -7.842], [1.973, 8.349, -7.782], [-2.035, 8.403, -7.75], [-0.002, 9.662, -7.75], [-3.832, 4.064, -7.744], [-3.92, 5.555, -5.872], [0.024, 0.019, -5.856], [0.003, 5.504, -5.941], [3.904, 5.566, -5.869], [1.944, 6.92, -5.867], [-1.956, 6.919, -5.871], [5.906, 6.919, -5.88], [-5.876, 6.975, -5.94], [-1.96, 8.317, -3.921], [1.96, 2.772, -3.921], [1.96, 8.317, -3.921], [-1.96, 2.772, -3.921], [-3.921, 4.158, -3.921], [0.0, 9.703, -3.921], [0.0, 4.158, -3.921], [3.921, 4.158, -3.921], [0.0, 0.0, -1.96], [3.921, 5.545, -1.96], [-3.921, 5.545, -1.96], [0.0, 5.545, -1.96], [-1.96, 6.931, -1.96], [-5.881, 6.931, -1.96], [1.96, 6.931, -1.96], [5.881, 6.931, -1.96], [1.96, 2.772, 0.0], [-1.96, 2.772, 0.0], [-1.96, 8.317, 0.0], [1.96, 8.317, 0.0], [0.0, 9.703, 0.0], [3.921, 4.158, 0.0], [-3.921, 4.158, 0.0], [0.0, 4.158, 0.0], [3.921, 5.545, 1.96], [0.0, 5.545, 1.96], [-7.841, 5.545, 1.96], [-3.921, 5.545, 1.96], [-5.881, 6.931, 1.96], [5.881, 6.931, 1.96], [-1.96, 6.931, 1.96], [1.96, 6.931, 1.96], [-1.96, 2.772, 3.921], [1.96, 8.317, 3.921], [1.96, 2.772, 3.921], [-1.96, 8.317, 3.921], [3.921, 4.158, 3.921], [0.0, 4.158, 3.921], [0.0, 9.703, 3.921], [-3.921, 4.158, 3.921], [-0.009, 5.54, 5.875], [-3.917, 5.54, 5.879], [3.917, 5.545, 5.891], [-0.004, -0.008, 5.912], [5.88, 6.934, 5.911], [1.951, 6.928, 5.874], [-5.881, 6.924, 5.884], [-1.956, 6.929, 5.868], [-0.023, 4.146, 7.829], [-3.926, 4.143, 7.834], [3.939, 4.137, 7.845], [-1.945, 8.322, 7.816], [1.956, 8.316, 7.831], [1.935, 2.787, 7.832], [-0.003, 9.73, 7.919], [-1.966, 2.735, 7.921], [-4.011, 5.626, 9.713], [-1.974, 6.878, 9.712], [2.044, 6.823, 9.704], [0.005, 5.569, 9.749], [1.881, 1.43, 9.806], [3.995, 5.48, 9.838], [-0.009, 11.065, 9.968], [5.867, 6.958, 9.981], [2.139, 8.104, 11.671], [-4.108, 4.379, 11.701], [-1.915, 8.158, 11.7], [1.877, 2.887, 11.715], [-0.073, 4.303, 11.75], [0.144, 9.387, 11.758], [3.994, 4.04, 11.764], [-2.129, 3.062, 11.815], [2.429, 6.911, 13.872], [6.824, 6.166, 13.915], [-1.839, 7.302, 13.96], [1.691, 2.319, 14.018], [-4.398, 5.376, 14.034], [-0.101, 4.974, 14.098], [-2.617, 2.962, 14.133], [4.23, 4.386, 14.144], [0.696, 9.366, 14.148], [0.322, 7.123, 15.503], [2.066, 4.665, 15.505], [-2.27, 5.216, 15.505], [-4.0, 7.684, 15.512], [4.639, 6.482, 15.536], [2.951, 8.94, 15.536], [-6.6, 5.847, 15.542], [-0.501, 2.794, 15.558], [-1.444, 9.55, 15.56], [6.865, 6.17, 16.172], [-4.44, 5.542, 16.205], [2.496, 6.8, 16.22], [-0.096, 4.946, 16.221], [-1.846, 7.404, 16.224], [1.669, 2.486, 16.23], [4.232, 4.318, 16.24], [-2.702, 3.081, 16.237], [0.757, 9.261, 16.242], [-0.975, 6.173, 17.074], [-5.311, 6.782, 17.075], [0.788, 3.717, 17.081], [3.36, 5.56, 17.084], [1.631, 8.023, 17.084], [-2.729, 8.625, 17.086], [-1.838, 1.846, 17.083], [-3.579, 4.317, 17.084], [-0.114, 10.496, 17.086], [0.345, 1.551, 17.946], [2.951, 3.398, 17.948], [5.552, 5.245, 17.95], [-3.146, 6.473, 17.948], [1.201, 5.867, 17.949], [-1.398, 4.013, 17.951], [-5.759, 4.631, 17.952], [-0.542, 8.328, 17.954], [3.816, 7.708, 17.956], [-2.719, 8.632, 18.816], [-5.324, 6.785, 18.809], [-0.104, 10.489, 18.81], [3.377, 5.556, 18.814], [0.775, 3.71, 18.812], [-1.842, 1.854, 18.809], [1.637, 8.021, 18.814], [-0.973, 6.171, 18.81], [-3.582, 4.321, 18.812], [4.252, 4.323, 19.741], [1.645, 2.474, 19.738], [6.869, 6.172, 19.741], [2.509, 6.788, 19.742], [-0.1, 4.941, 19.739], [-2.712, 3.089, 19.738], [0.768, 9.254, 19.739], [-1.845, 7.402, 19.74], [-4.454, 5.554, 19.74], [-4.022, 7.71, 20.363], [-6.634, 5.864, 20.36], [-1.41, 9.56, 20.361], [2.076, 4.632, 20.364], [-0.534, 2.783, 20.359], [4.69, 6.479, 20.361], [0.332, 7.097, 20.362], [-2.278, 5.246, 20.361], [2.948, 8.944, 20.36], [4.256, 4.324, 22.031], [1.643, 2.476, 22.03], [6.87, 6.172, 22.03], [2.513, 6.789, 22.03], [-0.1, 4.94, 22.03], [-2.713, 3.091, 22.029], [0.77, 9.253, 22.03], [-1.843, 7.404, 22.03], [-4.456, 5.556, 22.03], [-4.02, 7.712, 22.646], [-6.634, 5.864, 22.644], [-1.407, 9.56, 22.645], [2.078, 4.632, 22.646], [-0.535, 2.784, 22.644], [4.692, 6.48, 22.645], [0.336, 7.096, 22.645], [-2.278, 5.248, 22.645], [2.95, 8.944, 22.644], [2.948, 3.399, 23.575], [0.335, 1.551, 23.574], [5.562, 5.248, 23.574], [1.206, 5.864, 23.574], [-1.408, 4.015, 23.574], [3.82, 7.712, 23.574], [-0.537, 8.328, 23.574], [-3.15, 6.479, 23.574], [-5.764, 4.632, 23.574], [-2.714, 8.635, 24.442], [-5.327, 6.787, 24.442], [-0.1, 10.484, 24.442], [3.385, 5.555, 24.442], [0.772, 3.706, 24.442], [-1.842, 1.858, 24.442], [1.642, 8.02, 24.442], [-0.971, 6.171, 24.442], [-3.584, 4.323, 24.442], [2.949, 3.399, 25.29], [0.335, 1.551, 25.289], [5.563, 5.247, 25.289], [1.206, 5.863, 25.29], [-1.407, 4.015, 25.289], [3.82, 7.711, 25.289], [-0.536, 8.328, 25.289], [-3.15, 6.479, 25.29], [-5.764, 4.631, 25.289], [-4.021, 7.711, 26.136], [-6.635, 5.863, 26.137], [-1.408, 9.56, 26.136], [2.077, 4.631, 26.136], [-0.536, 2.782, 26.137], [4.692, 6.479, 26.136], [0.335, 7.095, 26.136], [-2.278, 5.247, 26.136], [2.949, 8.944, 26.136], [1.643, 2.474, 26.983], [6.871, 6.171, 26.983], [4.256, 4.322, 26.983], [-0.099, 4.938, 26.983], [-2.712, 3.09, 26.983], [2.514, 6.787, 26.983], [-1.842, 7.403, 26.983], [-4.455, 5.554, 26.983], [0.771, 9.252, 26.983], [-4.02, 7.71, 27.852], [-6.634, 5.863, 27.854], [-1.408, 9.559, 27.852], [2.077, 4.63, 27.852], [-0.534, 2.782, 27.853], [4.692, 6.478, 27.853], [0.334, 7.095, 27.852], [-2.277, 5.246, 27.852], [2.95, 8.943, 27.851], [2.949, 3.398, 28.777], [0.337, 1.551, 28.78], [5.562, 5.246, 28.778], [1.206, 5.863, 28.777], [-1.405, 4.014, 28.777], [3.821, 7.711, 28.776], [-0.537, 8.328, 28.776], [-3.148, 6.478, 28.779], [-5.763, 4.631, 28.777], [-5.324, 6.786, 29.399], [-0.101, 10.484, 29.398], [-2.714, 8.634, 29.397], [0.772, 3.708, 29.398], [-1.84, 1.858, 29.398], [3.382, 5.555, 29.395], [-0.971, 6.17, 29.398], [-3.583, 4.321, 29.396], [1.641, 8.02, 29.394]]}, "structure_relaxed_in_r2scan": {"lattice_angstrom": [[7.841, 5.545, 0.0], [-7.841, 5.545, 0.0], [-1.968, -2.792, 46.909]], "species": ["V", "V", "V", "V", "V", "V", "V", "V", "V", "B", "B", "B", "B", "B", "B", "B", "B", "B", "B", "B", "B", "B", "B", "B", "B", "B", "B", "V", "V", "V", "V", "V", "V", "V", "V", "V", "Si", "Si", "Si", "Si", "Si", "Ge", "Ge", "Ge", "Ge", "Si", "Ge", "Ge", "Ge", "Si", "Ge", "Si", "Si", "Si", "Ge", "Si", "Ge", "Si", "Si", "Ge", "Ge", "Si", "Si", "Si", "Si", "Ge", "Ge", "Ge", "Ge", "Si", "Si", "Si", "Si", "Ge", "Ge", "Ge", "Ge", "Si", "Si", "Si", "Si", "Ge", "Ge", "Ge", "Ge", "Si", "Si", "Si", "Si", "Ge", "Ge", "Ge", "Ge", "Si", "Si", "Si", "Si", "Ge", "Ge", "Ge", "Ge", "Si", "Si", "Si", "Si", "Ge", "Ge", "Ge", "Ge", "Si", "Si", "Si", "Si", "Ge", "Ge", "Ge", "Ge", "Ge", "Ge", "Ge", "Si", "Si", "Si", "Ge", "Si", "Si", "Ge", "Ge", "Si", "Ge", "Si", "Si", "Ge", "Si", "Ge", "Si", "Si", "Ge", "Ge", "Ge", "Si", "Ge", "Ge", "Ge", "Ge", "Si", "Si", "Si", "Si", "Si", "V", "V", "V", "V", "V", "V", "V", "V", "V", "B", "B", "B", "B", "B", "B", "B", "B", "B", "B", "B", "B", "B", "B", "B", "B", "B", "B", "V", "V", "V", "V", "V", "V", "V", "V", "V", "B", "B", "B", "B", "B", "B", "B", "B", "B", "B", "B", "B", "B", "B", "B", "B", "B", "B", "V", "V", "V", "V", "V", "V", "V", "V", "V", "V", "V", "V", "V", "V", "V", "V", "V", "V", "B", "B", "B", "B", "B", "B", "B", "B", "B", "B", "B", "B", "B", "B", "B", "B", "B", "B", "V", "V", "V", "V", "V", "V", "V", "V", "V", "B", "B", "B", "B", "B", "B", "B", "B", "B", "B", "B", "B", "B", "B", "B", "B", "B", "B", "V", "V", "V", "V", "V", "V", "V", "V", "V", "B", "B", "B", "B", "B", "B", "B", "B", "B", "B", "B", "B", "B", "B", "B", "B", "B", "B", "V", "V", "V", "V", "V", "V", "V", "V", "V"], "cartesian_positions_angstrom": [[-2.057, 4.958, -15.85], [-6.414, 5.578, -15.847], [0.572, 6.806, -15.849], [-3.79, 7.424, -15.852], [3.167, 8.657, -15.839], [4.921, 6.192, -15.837], [-1.18, 9.264, -15.838], [-0.321, 2.492, -15.846], [2.311, 4.343, -15.844], [-2.505, 2.806, -15.197], [7.086, 5.877, -15.198], [1.86, 2.195, -15.203], [-1.613, 7.11, -15.2], [-4.237, 5.27, -15.199], [0.131, 4.641, -15.201], [2.75, 6.506, -15.194], [4.495, 4.029, -15.194], [0.995, 8.963, -15.184], [-1.636, 1.569, -14.261], [-5.104, 6.504, -14.279], [-0.737, 5.88, -14.276], [3.633, 5.273, -14.274], [0.124, 10.196, -14.264], [-3.375, 4.042, -14.261], [1.868, 7.734, -14.249], [-2.48, 8.333, -14.244], [0.992, 3.416, -14.24], [1.462, 5.584, -13.583], [0.528, 1.252, -13.581], [3.206, 3.093, -13.567], [-1.222, 3.741, -13.566], [-2.919, 6.189, -13.553], [5.812, 4.94, -13.529], [-0.311, 8.006, -13.516], [4.028, 7.449, -13.513], [-5.543, 4.37, -13.522], [-1.606, 1.658, -12.143], [-5.178, 6.64, -12.169], [-0.643, 5.75, -12.156], [1.859, 7.766, -12.109], [-2.453, 8.198, -12.058], [3.621, 5.127, -12.037], [0.13, 10.104, -11.989], [0.949, 3.415, -11.855], [-3.406, 4.15, -11.92], [-0.155, 5.834, -9.836], [5.973, 6.831, -9.776], [1.902, 7.09, -9.772], [-5.724, 6.635, -9.785], [3.855, 5.674, -9.725], [-2.149, 7.187, -9.748], [0.063, 10.939, -9.716], [-3.72, 5.324, -9.696], [1.972, 2.751, -7.985], [-0.012, 4.194, -8.0], [-1.882, 2.716, -7.844], [3.858, 4.207, -7.829], [1.973, 8.348, -7.773], [-2.037, 8.399, -7.741], [-0.004, 9.652, -7.745], [-3.832, 4.056, -7.73], [-3.919, 5.555, -5.866], [0.02, 0.011, -5.854], [0.006, 5.51, -5.934], [3.901, 5.568, -5.864], [1.944, 6.92, -5.861], [-1.957, 6.916, -5.867], [5.906, 6.908, -5.87], [-5.883, 6.967, -5.934], [-1.96, 8.317, -3.921], [1.96, 2.772, -3.921], [1.96, 8.317, -3.921], [-1.96, 2.772, -3.921], [-3.921, 4.158, -3.921], [0.0, 9.703, -3.921], [0.0, 4.158, -3.921], [3.921, 4.158, -3.921], [0.0, 0.0, -1.96], [3.921, 5.545, -1.96], [-3.921, 5.545, -1.96], [0.0, 5.545, -1.96], [-1.96, 6.931, -1.96], [-5.881, 6.931, -1.96], [1.96, 6.931, -1.96], [5.881, 6.931, -1.96], [1.96, 2.772, 0.0], [-1.96, 2.772, 0.0], [-1.96, 8.317, 0.0], [1.96, 8.317, 0.0], [0.0, 9.703, 0.0], [3.921, 4.158, 0.0], [-3.921, 4.158, 0.0], [0.0, 4.158, 0.0], [3.921, 5.545, 1.96], [0.0, 5.545, 1.96], [-7.841, 5.545, 1.96], [-3.921, 5.545, 1.96], [-5.881, 6.931, 1.96], [5.881, 6.931, 1.96], [-1.96, 6.931, 1.96], [1.96, 6.931, 1.96], [-1.96, 2.772, 3.921], [1.96, 8.317, 3.921], [1.96, 2.772, 3.921], [-1.96, 8.317, 3.921], [3.921, 4.158, 3.921], [0.0, 4.158, 3.921], [0.0, 9.703, 3.921], [-3.921, 4.158, 3.921], [-0.008, 5.542, 5.872], [-3.916, 5.54, 5.878], [3.919, 5.545, 5.89], [-0.002, -0.007, 5.906], [5.88, 6.934, 5.908], [1.951, 6.928, 5.874], [-5.881, 6.924, 5.883], [-1.956, 6.926, 5.866], [-0.017, 4.15, 7.823], [-3.925, 4.142, 7.83], [3.941, 4.13, 7.836], [-1.948, 8.315, 7.813], [1.958, 8.316, 7.829], [1.937, 2.79, 7.827], [-0.007, 9.723, 7.907], [-1.959, 2.744, 7.91], [-4.003, 5.62, 9.709], [-1.972, 6.873, 9.712], [2.043, 6.824, 9.701], [0.01, 5.57, 9.742], [1.89, 1.427, 9.792], [3.994, 5.484, 9.812], [0.003, 11.062, 9.948], [5.864, 6.962, 9.966], [2.146, 8.101, 11.668], [-4.114, 4.402, 11.716], [-1.905, 8.161, 11.687], [1.889, 2.886, 11.696], [-0.066, 4.299, 11.74], [0.144, 9.405, 11.748], [4.0, 4.047, 11.744], [-2.124, 3.05, 11.803], [2.463, 6.902, 13.885], [6.822, 6.165, 13.815], [-1.816, 7.293, 13.952], [1.664, 2.286, 13.996], [-4.422, 5.43, 14.024], [-0.132, 4.984, 14.072], [-2.596, 2.945, 14.121], [4.284, 4.434, 14.106], [0.685, 9.393, 14.133], [0.332, 7.12, 15.51], [2.065, 4.662, 15.494], [-2.283, 5.216, 15.503], [-4.001, 7.691, 15.507], [4.65, 6.497, 15.55], [2.946, 8.946, 15.53], [-6.612, 5.84, 15.553], [-0.513, 2.789, 15.559], [-1.437, 9.554, 15.558], [6.862, 6.168, 16.196], [-4.453, 5.541, 16.196], [2.5, 6.796, 16.212], [-0.102, 4.941, 16.202], [-1.841, 7.406, 16.216], [1.668, 2.485, 16.221], [4.237, 4.321, 16.215], [-2.706, 3.089, 16.231], [0.766, 9.258, 16.236], [-0.973, 6.171, 17.07], [-5.311, 6.785, 17.076], [0.783, 3.717, 17.074], [3.362, 5.557, 17.08], [1.639, 8.024, 17.085], [-2.727, 8.628, 17.08], [-1.836, 1.851, 17.088], [-3.587, 4.317, 17.084], [-0.115, 10.49, 17.091], [0.344, 1.555, 17.951], [2.952, 3.401, 17.944], [5.548, 5.241, 17.953], [-3.151, 6.479, 17.944], [1.203, 5.86, 17.942], [-1.402, 4.019, 17.951], [-5.763, 4.63, 17.959], [-0.539, 8.326, 17.951], [3.818, 7.713, 17.957], [-2.72, 8.632, 18.807], [-5.32, 6.789, 18.804], [-0.106, 10.486, 18.813], [3.375, 5.553, 18.808], [0.776, 3.711, 18.804], [-1.841, 1.857, 18.812], [1.638, 8.019, 18.811], [-0.973, 6.171, 18.803], [-3.584, 4.323, 18.81], [4.25, 4.321, 19.732], [1.646, 2.477, 19.728], [6.868, 6.172, 19.737], [2.508, 6.786, 19.734], [-0.1, 4.941, 19.73], [-2.714, 3.091, 19.733], [0.768, 9.252, 19.735], [-1.845, 7.401, 19.73], [-4.454, 5.556, 19.734], [-4.02, 7.71, 20.363], [-6.633, 5.864, 20.359], [-1.412, 9.559, 20.362], [2.074, 4.632, 20.362], [-0.533, 2.784, 20.36], [4.688, 6.478, 20.36], [0.331, 7.095, 20.363], [-2.276, 5.246, 20.362], [2.948, 8.944, 20.363], [4.256, 4.323, 22.025], [1.641, 2.475, 22.024], [6.869, 6.171, 22.025], [2.513, 6.786, 22.024], [-0.101, 4.938, 22.023], [-2.715, 3.092, 22.024], [0.77, 9.251, 22.024], [-1.843, 7.404, 22.024], [-4.458, 5.555, 22.023], [-4.022, 7.711, 22.651], [-6.635, 5.863, 22.649], [-1.408, 9.56, 22.651], [2.078, 4.631, 22.651], [-0.536, 2.782, 22.65], [4.692, 6.479, 22.649], [0.335, 7.095, 22.651], [-2.279, 5.247, 22.65], [2.948, 8.944, 22.651], [2.948, 3.398, 23.577], [0.336, 1.55, 23.576], [5.562, 5.247, 23.576], [1.206, 5.862, 23.576], [-1.407, 4.015, 23.576], [3.82, 7.711, 23.576], [-0.537, 8.327, 23.576], [-3.15, 6.479, 23.576], [-5.764, 4.631, 23.576], [-2.716, 8.634, 24.44], [-5.328, 6.788, 24.441], [-0.102, 10.483, 24.44], [3.384, 5.554, 24.442], [0.772, 3.707, 24.44], [-1.843, 1.859, 24.441], [1.641, 8.017, 24.441], [-0.972, 6.171, 24.442], [-3.586, 4.325, 24.44], [2.948, 3.399, 25.291], [0.335, 1.55, 25.29], [5.563, 5.247, 25.291], [1.206, 5.863, 25.291], [-1.408, 4.015, 25.29], [3.82, 7.711, 25.29], [-0.536, 8.327, 25.291], [-3.15, 6.479, 25.291], [-5.764, 4.631, 25.29], [-4.021, 7.711, 26.135], [-6.635, 5.863, 26.135], [-1.408, 9.559, 26.134], [2.076, 4.63, 26.135], [-0.536, 2.783, 26.134], [4.692, 6.48, 26.135], [0.334, 7.095, 26.135], [-2.278, 5.247, 26.135], [2.949, 8.943, 26.134], [1.641, 2.475, 26.981], [6.87, 6.171, 26.981], [4.256, 4.322, 26.981], [-0.101, 4.938, 26.982], [-2.714, 3.09, 26.979], [2.514, 6.786, 26.981], [-1.844, 7.403, 26.981], [-4.458, 5.556, 26.981], [0.771, 9.252, 26.98], [-4.02, 7.711, 27.851], [-6.634, 5.864, 27.851], [-1.409, 9.559, 27.851], [2.076, 4.63, 27.851], [-0.535, 2.783, 27.85], [4.691, 6.478, 27.851], [0.334, 7.095, 27.851], [-2.278, 5.247, 27.851], [2.949, 8.943, 27.85], [2.949, 3.398, 28.773], [0.337, 1.551, 28.774], [5.561, 5.246, 28.772], [1.205, 5.863, 28.774], [-1.406, 4.015, 28.771], [3.82, 7.711, 28.772], [-0.538, 8.327, 28.772], [-3.149, 6.479, 28.775], [-5.763, 4.631, 28.771], [-5.325, 6.786, 29.399], [-0.102, 10.482, 29.396], [-2.716, 8.636, 29.4], [0.77, 3.707, 29.4], [-1.842, 1.86, 29.397], [3.382, 5.554, 29.398], [-0.972, 6.171, 29.4], [-3.586, 4.323, 29.396], [1.642, 8.019, 29.395]]}}], "notes_on_the_results": {"notes": ["the search could add or remove atoms at the chemical potentials given, as if from a reservoir, and the interface energy includes what that gained; had the two crystals been their only source, with pure elements left over, the same cells would give 2.41 J/m², or less if those elements reacted in turn"]}, "run_times": ["structure search with the learned potential PET-MAD, 3 runs (193 to 303 atoms): 1,207 to 1,722 s each on 16 vCPUs (AMD EPYC).", "r²SCAN relaxation in our DFT code (303 atoms): 164 s on 60 vCPUs (AMD EPYC).", "r²SCAN single point in our DFT code (303 atoms): 1,170 s on 60 vCPUs (AMD EPYC)."]}